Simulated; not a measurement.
{"fragment": "CO2", "formula": "CO2", "face": "Cu(111)", "about": "Part of a network of reactions for the thermal atomic layer deposition of Cu on itself. The slab was cut from the crystal at rev-vdW-DF2's lattice (a = 3.608 Å), and is 6.2 Å thick, with its lowest 50% of atoms held. In rev-vdW-DF2's tests of this slab with Cl, CO and an adatom, a finer k-mesh than the energies' moved an energy of adsorption by up to 0.02 eV (1.4%), a wider cell (where the site was the same) by 0.03 eV (2.2%), and more held layers by 0.04 eV (3.0%), where the percentages are of those energies' mean size.", "method": "Plane-wave PAW DFT. rev-vdW-DF2 made the structures and vibrations, from starts that learned potentials proposed, and r²SCAN+rVV10, optB88-vdW and RPBE are single points on those structures. optB88-vdW is close kin to rev-vdW-DF2, so their agreement shows little, and RPBE has no dispersion, so it binds large fragments too weakly. A star marks what is adsorbed. Each fragment is alone in its cell on a clean face, where a film that grows is crowded and rough. Energies are electronic, with no zero-point energy unless they say so. The slab is Cu64, with its lowest 32 atoms held, in a cell of 0.90 nm² by 22.5 Å, with a dipole correction. Its k-mesh is 2×2 shifted for structures and 4×4 shifted for energies, which are extrapolated from a Gaussian smearing of 0.2 eV. Each energy had a search for lower electronic states. rev-vdW-DF2's also tested for a magnet, and the other methods have spin only where it found one. Free molecules and solids were relaxed in rev-vdW-DF2 too, in cells and meshes of their own, and each method has one cutoff for them and the slab. Atoms count as bonded within 1.22 times the sum of their covalent radii plus 0.1 Å, and hollows of different stacking aren't told apart. Wavenumbers are with the slab held still, so by the reduced mass the stretch of a bond to one of its atoms is too low, by up to about half where that atom is much the lighter.", "search": "The learned potential PET-MAD relaxed 112 starts, which were made by docking it at random sites. It then tried 64 changes to the lowest. Another learned potential relaxed 144 more starts. DFT relaxed 5 of the proposed structures.", "known_errors": ["Against 9 binding energies of H, O and small molecules on Ru, Rh and Ir, derived from measurements, the mean absolute error was 0.33 eV (29% of the mean size) in rev-vdW-DF2, 0.49 (43%) in r²SCAN+rVV10, 0.33 (29%) in optB88-vdW and 0.29 (25%) in RPBE. In rev-vdW-DF2, all of them were too strong. RPBE's error is mostly that of NH₃ and two alkanes, which it binds too weakly or not at all. In rev-vdW-DF2, 7 differences between them of over 0.2 eV (0.61 on average) were 25% off, and 100% had the right sign. So rev-vdW-DF2 missed our pass mark (0.2 eV and 25%, with differences under 50% off and 85% right in sign). Trends between faces are barely tested. No measured case had a halogen, a precursor or a large ligand, or was on Mo or a compound.", "A random 75 early fragments were searched again, about three times as hard and from another seed. In rev-vdW-DF2 that found a state over 0.1 eV lower (3% of a mean formation energy) in 6 of them, by at most 0.8 eV. The larger ones among them had had about 50 to 65 starts on PET-MAD, where later ones have 112."], "adsorption_energy_eV": {"reaction": "CO2(g) → CO2*", "rev-vdW-DF2": -0.14, "r²SCAN+rVV10": -0.21, "optB88-vdW": -0.19, "RPBE": 0.08, "range": "0.29 eV, 187% of their mean size (0.07 eV without RPBE)", "signs": "differ, but only by RPBE's"}, "formation_energy_eV": {"reaction": "2 H2O(g) + CH4(g) → CO2* + 4 H2(g)", "rev-vdW-DF2": 1.84, "r²SCAN+rVV10": 2.11, "optB88-vdW": 1.68, "RPBE": 2.1, "range": "0.43 eV, 22% of their mean size (0.43 eV without RPBE)", "signs": "agree"}, "desorption": {"about": "Whole, by detailed balance with an ideal gas, assuming that every collision sticks with no barrier, on 15 sites a nm². It may react sooner. The adsorbate's atoms vibrate harmonically on a rigid slab, with imaginary modes and those under 50 cm⁻¹ raised to that, which understates the entropy of what is loosely bound.", "°C": [200, 300, 400], "rev-vdW-DF2_zero_point_change_on_adsorbing_eV": 0.01, "free_energy_of_adsorption_at_10_Pa_eV": {"rev-vdW-DF2": [0.8, 0.99, 1.17], "r²SCAN+rVV10": [0.73, 0.92, 1.1], "optB88-vdW": [0.75, 0.94, 1.12]}, "log10_rate_constant_per_s": {"rev-vdW-DF2": [12.6, 12.7, 12.8], "r²SCAN+rVV10": [11.9, 12.1, 12.3], "optB88-vdW": [12.1, 12.3, 12.4], "range": [0.7, 0.6, 0.5]}, "unbound_at_this_structure_or_too_weakly_bound_for_a_rate_in": ["RPBE"]}, "in_rev-vdW-DF2": {"bonded": "no bond to the slab", "bonds_to_the_slab_Å": "none, and the nearest contact is 3.34 Å", "own_bonds_Å": {"O1–C2": 1.17, "C2–O3": 1.17}, "bader_charge_e": -0.05, "bader_charges_e": {"O1": -1.1, "C2": 2.16, "O3": -1.1}, "work_function_eV": {"clean": 5.02, "with_it": 4.96}, "largest_move_of_a_slab_atom_Å": 0.01, "wavenumbers_cm-1": "5i 14 21 41 44 613 626 1315 2328", "structure_Å": "O1 0.00 0.00 3.33; C2 -0.62 0.99 3.34; O3 -1.24 1.99 3.35"}, "run_times": ["a search for a fragment's poses with the learned potential PET-MAD (67 atoms): 441 s on 16 vCPUs (AMD EPYC).", "relaxations with a learned potential, and not DFT (67 atoms): 24 s on one shared H100.", "rev-vdW-DF2 relaxation of a slab, 6 runs (64 to 67 atoms): 33 to 459 s each on 16 vCPUs (AMD EPYC, Intel Xeon).", "rev-vdW-DF2 single point on a slab, with a search for lower electronic states, 3 runs (64 to 67 atoms): 61 to 342 s each on 16 vCPUs (AMD EPYC, Intel Xeon).", "r²SCAN+rVV10 single point on a slab, with a search for lower electronic states, 2 runs (64 to 67 atoms): 156 to 524 s each on 16 vCPUs (AMD EPYC, Intel Xeon).", "optB88-vdW single point on a slab, with a search for lower electronic states, 2 runs (64 to 67 atoms): 51 to 385 s each on 16 vCPUs (AMD EPYC, Intel Xeon).", "RPBE single point on a slab, with a search for lower electronic states, 2 runs (64 to 67 atoms): 42 to 65 s each on 16 vCPUs (AMD EPYC, Intel Xeon).", "rev-vdW-DF2 force constants of an adsorbate by finite differences in the DFT code (67 atoms): 184 s on 16 vCPUs (AMD EPYC)."]}